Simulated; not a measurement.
{"step": "SiH2* → SiH* + H*", "covered_by": "Si*, 15 in the cell, or 12.8 a nm²", "face": "CoSi(100)", "about": "Part of a network of reactions for the thermal atomic layer deposition of CoSi on itself. The slab was cut from the crystal at rev-vdW-DF2's lattice (a = 4.419 Å), and is 7.5 Å thick, with its lowest 50% of atoms held and Co and Si outermost. In rev-vdW-DF2 it had the lowest surface energy, by only 1 to 3%, of 29 endings of 6 low-index faces that aren't polar, each in its smallest cell, at chemical potentials midway between those of the film's equilibria with its two neighbouring solids. In rev-vdW-DF2's tests of this slab with Cl, CO and an adatom, a finer k-mesh than the energies' moved an energy of adsorption by up to 0.008 eV (0.5%), a wider cell (where the site was the same) by 0.005 eV (0.3%), and more held layers by 0.01 eV (0.7%), where the percentages are of those energies' mean size. The clean slab has no moment in rev-vdW-DF2, but r²SCAN+rVV10 has a magnetic state that is 20 meV an atom lower, which isn't used.", "method": "Plane-wave PAW DFT in our DFT code. rev-vdW-DF2 made the structures and vibrations, from starts that learned potentials proposed, and r²SCAN+rVV10, optB88-vdW and RPBE are single points on those structures. optB88-vdW is close kin to rev-vdW-DF2, so their agreement shows little. RPBE has no dispersion, so it binds large fragments too weakly, to the slab and to each other. A star marks what is adsorbed. Energies are electronic, with no zero-point energy unless they say so. PET-MAD ran with D3 dispersion. The slab is Co48Si48, with its lowest 48 atoms held, in a cell of 1.17 nm² by 25 Å, with a dipole correction. Its k-mesh is 2×2 shifted for structures and 3×3 for energies, which are extrapolated from a Gaussian smearing of 0.2 eV. Each energy had a search for lower electronic states. rev-vdW-DF2's also tested for a magnet, and the other methods have spin only where it found one. In a bond or a structure the slab's atoms are marked (s) and the layer's (l), and z is from the slab's highest atom under the layer alone. Atoms count as bonded within 1.22 times the sum of their covalent radii plus 0.1 Å, and hollows of different stacking aren't told apart. Wavenumbers are with the slab held still, so by the reduced mass the stretch of a bond to one of its atoms is too low, by up to about half where that atom is much the lighter. The layer is held still too, so the stretch of a heavy atom's bond to one of its light atoms can be several times too low. The layer serves as the surface. Its atoms stay near their places in the lowest arrangement found in which all touch the slab, and none of the slab's moves by over about 1.8 Å. Each energy is taken against that layer alone. Whatever the equation names is added to the whole layer. Whether such a layer would form, or last at a process's temperature, isn't tested here. Each reactant and product is at its lowest found, in a cell of its own with the whole layer.", "the_layer_alone_in_rev-vdW-DF2": {"copies_by_their_bonds": {"Si to 1 Co and 1 Si": 6, "Si to 1 Co": 6, "Si to 1 Co and 2 Si": 3}, "contacts_of_bonding_length_between_copies": {"Si–Si": 21}}, "search": "The learned potential PET-MAD began 18 scans and 40 guesses with the bonds half made, and refined the lowest. DFT tried 2 of its lowest paths, and a lower one may exist. Moves between sites are taken to be faster than the step.", "known_errors": ["Against 15 barriers of small molecules on Ru, Rh, Ir and NiAl, derived from measurements (three are those of functionals that match molecular beams, one of them RPBE), the mean absolute error was 0.41 eV (46% of the mean size) in rev-vdW-DF2, 0.50 (55%) in r²SCAN+rVV10, 0.35 (39%) in optB88-vdW and 0.16 (18%) in RPBE. On average rev-vdW-DF2 put the 7 from the gas 0.56 eV (77%) too low, the 5 splittings on the surface 0.29 eV (31%) too low and the 3 recombinations 0.28 eV (22%) too high. In rev-vdW-DF2, 29 differences between them of over 0.2 eV (0.87 on average) were 58% off, and 86% had the right sign. So rev-vdW-DF2 missed our pass mark (0.2 eV and 25%, with differences under 50% off and 85% right in sign). RPBE met it. Trends between faces are barely tested. No measured case had a halogen, a precursor or a large ligand, or was on Mo or a silicide.", "That check is of clean faces. Among spectators only two values were checked, water's binding among O on Ru and CO's barrier to burning among O on Rh (with 0.44 of a layer, against the measured 0.5), and the mean absolute error was 0.18 eV (20% of the mean size) in rev-vdW-DF2, 0.33 (37%) in r²SCAN+rVV10, 0.18 (21%) in optB88-vdW and 0.27 (30%) in RPBE. These are too few for a pass.", "A lower arrangement may exist. A fragment that is no step's reactant has seldom had such a start.", "Of 161 random states and tops on covered faces, a search twice as long from another seed found one lower by over 0.1 eV for 29 (18%), by 1.12 eV at most, and only a higher one for 25. It found one for 1 of the 2 that had none.", "In 14 random cases with no spin in the narrower cells, VASP's r²SCAN+rVV10 gave the saddles' heights over their two ends within 0.008 eV of this program's on average (1.0% of their mean size), and 0.04 eV at worst."], "outcome": "The top is a saddle that was converged on DFT's forces, with a negative curvature along its mode. DFT relaxations from its two sides gave the structures before and after it. Those could stop at 0.05 eV/Å, so either may be a shelf and no true minimum.", "top_above_the_reactants_eV": {"covered": {"rev-vdW-DF2": 0.87, "r²SCAN+rVV10": 1.11, "optB88-vdW": 0.89, "RPBE": 0.86, "range": "0.25 eV, 27% of their mean size (0.24 eV without RPBE)"}, "clean": {"rev-vdW-DF2": 0.19, "r²SCAN+rVV10": 0.25, "optB88-vdW": 0.19, "RPBE": 0.21}}, "top_above_the_products_eV": {"covered": {"rev-vdW-DF2": 0.61, "r²SCAN+rVV10": 0.66, "optB88-vdW": 0.5, "RPBE": 0.55, "range": "0.16 eV, 28% of their mean size (0.16 eV without RPBE)"}, "clean": {"rev-vdW-DF2": -0.05, "r²SCAN+rVV10": -0.15, "optB88-vdW": -0.06, "RPBE": -0.03}}, "reaction_energy_eV": {"covered": {"rev-vdW-DF2": 0.26, "r²SCAN+rVV10": 0.45, "optB88-vdW": 0.38, "RPBE": 0.31, "range": "0.19 eV, 54% of their mean size (0.19 eV without RPBE)", "signs": "agree"}, "clean": {"rev-vdW-DF2": 0.24, "r²SCAN+rVV10": 0.4, "optB88-vdW": 0.25, "RPBE": 0.24}}, "rise_of_the_top_from_the_clean_face_eV": {"rev-vdW-DF2": 1.3, "r²SCAN+rVV10": 1.69, "optB88-vdW": 1.12, "RPBE": 1.08, "range": "0.61 eV, 47% of their mean size (0.57 eV without RPBE)", "signs": "agree"}, "rates": {"about": "By transition-state theory, at kT/h over the highest in free energy of the top and the two sides, with no tunnelling, diffusion or count of equivalent paths. Where two fragments meet, a constant is per site, and is to be multiplied by both coverages. The adsorbate's atoms vibrate harmonically on a rigid slab, with imaginary modes and those under 50 cm⁻¹ raised to that, which understates the entropy of what is loosely bound. They leave out the layer's own vibrations and the entropy of its arrangements.", "°C": [200, 300, 400], "forward": {"rev-vdW-DF2_zero_point_change_to_the_top_eV": -0.1, "rev-vdW-DF2_prefactor_over_the_top_at_300_°C_per_s": "4.8e+12", "log10_rate_constant_per_s": {"rev-vdW-DF2": [4.5, 5.9, 7.0], "r²SCAN+rVV10": [1.9, 3.8, 5.2], "optB88-vdW": [4.2, 5.8, 6.8], "RPBE": [4.5, 6.0, 7.0], "range": [2.6, 2.2, 1.8], "range_without_RPBE": [2.6, 2.1, 1.8]}}, "backward": {"rev-vdW-DF2_zero_point_change_to_the_top_eV": -0.09, "rev-vdW-DF2_prefactor_over_the_top_at_300_°C_per_s": "1.3e+13", "log10_rate_constant_per_s": {"rev-vdW-DF2": [7.6, 8.6, 9.3], "r²SCAN+rVV10": [7.0, 8.1, 8.9], "optB88-vdW": [8.7, 9.5, 10.1], "RPBE": [8.2, 9.1, 9.7], "range": [1.7, 1.4, 1.2], "range_without_RPBE": [1.7, 1.4, 1.2]}}}, "in_rev-vdW-DF2": {"apart": {"SiH2*": "Si to 2 Si", "H*": "H to 1 Si", "SiH*": "Si to 3 Si"}, "along_the_path": {"before": {"eV_against_the_top_on_the_structures_mesh": -0.65, "parting_Si1–H2_Å": 1.5, "bonded": "Si to 2 Si"}, "top": {"eV_against_the_top_on_the_structures_mesh": 0.0, "parting_Si1–H2_Å": 2.17, "bonded": "Si to 2 Si; H to 1 Si"}, "after": {"eV_against_the_top_on_the_structures_mesh": -0.41, "parting_Si1–H2_Å": 3.59, "bonded": "Si to 3 Si; H to 1 Si"}}, "at_the_top": {"bonds_to_the_slab_Å": {"Si1–Si(l)": [2.38, 2.4], "H2–Si(l)": [1.64]}, "own_bonds_Å": {"Si1–H3": 1.51}, "bader_charge_e": -0.5, "bader_charges_e": {"Si1": 0.63, "H2": -0.51, "H3": -0.62}, "work_function_eV": {"the_layer_alone": 4.51, "with_it": 4.45}, "wavenumbers_cm-1": "369i 232 259 275 365 553 668 1218 2059", "structure_Å": "Si1 0.00 0.00 3.51; H2 -0.66 2.06 3.47; H3 0.11 -0.40 4.96; Si(l) -1.82 -0.79 2.15; Si(l) 1.84 0.23 2.01; Si(l) -1.11 3.14 2.32"}}, "notes": ["Where a top lies below the reactants or the products, the barrier is only the rise to the higher of those."], "notes_on_the_results": {"doubts": ["H* moves an atom of the slab or the layer by 0.96 Å, so it doesn't simply lie on the face as that was cut.", "SiH* moves an atom of the slab or the layer by 1.48 Å, so it doesn't simply lie on the face as that was cut.", "The top moves an atom of the slab or the layer by 0.98 Å, so it doesn't simply lie on the face as that was cut."]}, "run_times": ["a search for a fragment's layers with the learned potential PET-MAD (120 atoms): 4,148 s on 16 vCPUs (AMD EPYC).", "anneals by molecular dynamics, and relaxations with a learned potential, and not DFT (111 atoms): 168 s on one shared H100.", "relaxations with a learned potential, and not DFT (111 atoms): 1 s on one shared H100.", "rev-vdW-DF2 relaxation of a slab in our DFT code, 4 runs (111 atoms): 69 to 148 s each on 16 vCPUs (AMD EPYC, Intel Xeon).", "rev-vdW-DF2 single point on a slab in our DFT code, with a search for lower electronic states, 4 runs (111 to 114 atoms): 29 to 1,114 s each on 16 vCPUs (AMD EPYC, Intel Xeon).", "a search for a fragment's poses with the learned potential PET-MAD (114 atoms): 170 s on 16 vCPUs (Intel Xeon).", "a search for a step's saddles with the learned potential PET-MAD (114 atoms): 1,189 s on 16 vCPUs (AMD EPYC).", "rev-vdW-DF2 search for a saddle and its ends in our DFT code, with the learned potential PET-MAD choosing the steps (114 atoms): 1,781 s on 16 vCPUs (Intel Xeon).", "r²SCAN+rVV10 single point on a slab in our DFT code, with a search for lower electronic states, 2 runs (111 to 114 atoms): 146 to 332 s each on 16 vCPUs (AMD EPYC, Intel Xeon).", "optB88-vdW single point on a slab in our DFT code, with a search for lower electronic states, 2 runs (111 to 114 atoms): 91 to 195 s each on 16 vCPUs (Intel Xeon).", "RPBE single point on a slab in our DFT code, with a search for lower electronic states, 2 runs (111 to 114 atoms): 54 to 119 s each on 16 vCPUs (AMD EPYC, Intel Xeon).", "rev-vdW-DF2 force constants of an adsorbate by finite differences in our DFT code (114 atoms): 318 s on 16 vCPUs (AMD EPYC)."]}